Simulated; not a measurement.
{"formula": "GeSe2", "space_group": "Fdd2", "property": "point defect", "of": {"defect": "Al on Ge's site", "site": ["Ge", "8a", 0, 0, 0]}, "method": {"name": "DD-RSH-CAM supercell at one k-point, with the atoms held where r²SCAN+rVV10 left them after a search in PBEsol, and corrected for its size", "program": "VASP 6.6.1, with our DFT code for the band gap and the permittivities, and pydefect 0.10.1 for the correction", "known_error": "Four deep acceptors' levels were 0.4 to 1.2 eV deeper than measured."}, "notes": ["VASP then ran DD-RSH-CAM on four of the defect's structures and on the perfect cell, with the atoms held. Those are the states that were stable in r²SCAN or might become so, and the hybrid hasn't tested any other charge. The valence-band top is the perfect cell's highest level, moved by r²SCAN's step from its k-point to the true top, and the gap of 3.0 eV is DD-RSH-CAM's by our DFT code. DD-RSH-CAM's share of exact exchange falls from 100% at short range to 16% at long range, which is the inverse of the crystal's electronic permittivity, and is half way between at 0.4 Å.", "Only the nearest neighbours are listed, so longer bonds may be left out.", "The remaining notes are on the crystal's structure and ground state.", "The gap in r²SCAN+rVV10 is typically 20 to 30% too narrow, by our tests."], "caution": "The crystal's structure or ground state is in some doubt; see the notes after the results.", "structure": {"cell": {"a": 12.382, "b": 23.671, "c": 7.163}, "sites": [["Ge", "8a", 0, 0, 0], ["Ge", "16b", 0.1235, 0.1383, -0.0163], ["Se", "16b", 0.0484, 0.0746, 0.2051], ["Se", "16b", 0.0579, 0.1288, 0.6748], ["Se", "16b", 0.0866, 0.2306, 0.0891]], "relaxed_in": "r²SCAN+rVV10", "starting_structure": "a calculated one from the Materials Project"}, "values": {"host_band_gap_eV": 3.01, "stable_charges": [0, -1], "further_charges_may_be_stable": true, "transition_levels": [{"charges": "0/-1", "above_valence_band_eV": 0.81, "below_conduction_band_eV": 2.2}]}, "ground_state": {"method": "r²SCAN+rVV10", "program": "our DFT code", "energy_above_hull_meV_per_atom": 11, "magnetic_order": "none"}, "notes_on_the_results": {"notes": ["Charges from +1 to −1 were calculated, in a supercell of 54 atoms whose images lie 12.4 Å apart. There, at one mean-value k-point, away from Γ, VASP relaxed eight defect structures with PBEsol, and then, with r²SCAN+rVV10, the best at each charge that the defect held. A relaxation stops, often at its first step in the second functional, once it is predicted to gain under 4 meV more in the first or 8 meV in the second, and that gain is counted. One that runs out of steps may have up to 50 meV left. The size correction (after Kumagai and Oba) uses a static permittivity of 6.5 to 9.6 by axis. Of two sites it is on the one that is lowest at a charge of −1, by 0.03 eV in PBEsol. Its other charges were started only there, and on another site its levels may differ.", "As the Fermi level rises through the gap, the defect's charge goes from 0 to −1. (0/−1) lies 0.81 eV above the valence-band top and 2.20 eV below the conduction-band bottom. No positive state was found to be stable in the gap (but no starting structure put a second hole into the first one's distortion).", "Counting from the valence-band top, the study from r²SCAN+rVV10's energies, in HSE06's gap of 2.5 eV, has (0/−1) at 0.76 eV. That puts (0/−1) 1.72 eV below HSE06's conduction-band bottom. That study's energy at a charge of 0 isn't plain r²SCAN's, whose self-interaction tends to spread a carrier. The trapped hole's energy is taken from its orbital, as calculated in the same structure without that carrier.", "At a charge of −1, it has 4 Se at 2.39 Å, where Ge had 4 Se at 2.37 Å. At a charge of 0, with one unpaired electron and 59% of the atoms' spin on one Se, it has 4 Se at 2.36 to 2.46 Å, where Ge had 4 Se at 2.37 Å.", "With self-interaction taken out, the study in r²SCAN traps a hole 0.76 eV from the valence-band top, at a charge of 0. Methods can differ by half an eV or more on such a carrier, even on one structure.", "The remaining notes are on the crystal's structure and ground state.", "The crystal lies 11 meV per atom above another structure of this formula, one from the Materials Project in space group I-42d."]}, "run_times": {"this_property": ["Our DFT code, r²SCAN DFPT permittivity and Born charges with their ground state (18 atoms, 32 k-points, further k-points of its own for the field's response): 3.3 min on 4 vCPUs (AMD EPYC 9R45).", "Our DFT code, RPA@r²SCAN dielectric matrix at one q-point with its ground state (18 atoms, 3 k-points, 2,189 empty bands, 100 eV screening cutoff): 2.7 min on 16 vCPUs (AMD EPYC).", "Our DFT code, DD-RSH-CAM single point (18 atoms, 21 k-points): 2.4 min on 16 vCPUs (AMD EPYC).", "Our DFT code, DD-RSH-CAM's screened stand-in single point with band energies (18 atoms, 21 k-points, bands at 3 k-points): 5.4 min on 16 vCPUs (AMD EPYC).", "Our DFT code, r²SCAN single point, 2 runs (18 atoms): 23 s (21 k-points) and 60 s (81 k-points) on 4 vCPUs (Intel Xeon 6975P-C).", "Our DFT code, r²SCAN single point with band energies, 5 runs (18 atoms): from 23 s (21 k-points, bands at 10 k-points) to 1.7 min (63 k-points, bands at 4 k-points) on 4 vCPUs, summing to 4.9 min.", "Our DFT code, HSE06 single point with band energies (18 atoms, 21 k-points, bands at 3 k-points): 3.7 min on 16 vCPUs (AMD EPYC).", "Our DFT code, r²SCAN DFPT Γ-point phonons, permittivity and Born charges with their ground state (18 atoms, 32 k-points, further k-points of its own for the field's response): 9.2 min on 4 vCPUs (AMD EPYC).", "pydefect, finite-size charge corrections, 17 runs: 2 to 3 s each on 4 vCPUs, summing to 35 s.", "Its runs, timed or not, include those on the perfect crystal, and the semilocal search for the defect's structures."]}}